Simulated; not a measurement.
{"formula": "Sr3H5Cl", "space_group": "Cmcm", "property": "band gap", "method": {"name": "HSE06, without phonons or spin–orbit coupling, but for the values that name the coupling", "program": "dft", "known_error": "In our tests on 150 semiconductors to which it gave 1 to 4 eV, HSE06 missed the measured gap by 0.3 eV on average, and was up to about 1 eV too narrow in ionic ones."}, "notes": ["HSE06's band edges were sought on its k-mesh, at points where the ground state's bands lie at or near their edges, and where its own levels pointed to a narrower gap. So a place that symmetry doesn't fix is usually taken from those bands, and is only rough.", "Coordinates of k are in the reciprocal axes of the conventional cell."], "structure": {"cell": {"a": 4.016, "b": 13.416, "c": 11.361}, "sites": [["Sr", "4c", 0, 0.081, 0.25], ["Sr", "8f", 0, 0.3759, 0.0454], ["H", "4a", 0, 0, 0], ["H", "8f", 0, 0.1932, 0.0695], ["H", "8f", 0, 0.4582, 0.6399], ["Cl", "4c", 0, 0.8501, 0.25]], "relaxed_in": "r²SCAN", "starting_structure": "a calculated one from the Alexandria database"}, "values": {"band_gap_eV": 3.22, "gap_type": "indirect", "valence_top_at": "zone-boundary point k = (0, 1, 0)", "conduction_bottom_at": "near k = (0.5, 0, 0)", "least_direct_gap_eV": 3.35, "least_direct_gap_at": "Γ", "band_gap_with_spin_orbit_eV": 3.22}, "ground_state": {"method": "r²SCAN", "program": "dft", "energy_above_hull_meV_per_atom": 32, "band_gap_eV": 2.71, "magnetic_order": "none"}, "notes_on_the_results": {"notes": ["Spin–orbit coupling doesn't change the gap in r²SCAN on this structure, and so is taken not to change HSE06's."]}, "run_times": {"this_property": ["HSE06 single point with band energies (18 atoms, 48 k-points, bands at 1 k-point): 30 s on 16 vCPUs (Intel Xeon).", "r²SCAN+SOC single point with band energies (18 atoms, 40 k-points, with a search for the band edges over many further k-points): 10 s on 16 vCPUs (Intel Xeon).", "Together these used 11 vCPU-minutes.", "Of these, the runs added for a study of the band edges with spin–orbit coupling (methods run: r²SCAN+SOC) used 2.7 vCPU-minutes.", "A calculation may also rest on runs that weren't added for it."]}}